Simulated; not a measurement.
{"property": "hyperfine couplings of a paramagnetic defect, as ESR and ENDOR would see them", "host": "β-Ga₂O₃", "formula": "Ga2O3", "defect": "N on a site of O next to N on a site of O", "symbol": "N_O–N_O", "charge": 1, "spin_S": "1/2", "lies_on": "site 3 of O's 3 kinds (3 Ga at a mean 1.87 Å in the crystal) and site 3 of O's 3 kinds (3 Ga at a mean 1.87 Å in the crystal)", "method": "Every coupling is calculated by DFT, and not measured, in the plane-wave PAW program VASP 6.6.1 (a patched build), with the tensors as in Szász, Hornos, Marsman and Gali (Phys. Rev. B 88, 075202). Each is under its method's name: the screened hybrid HSE06; DD-PBE0, an unscreened hybrid with a share of 1/ε∞ = 0.265 of exact exchange (with ε∞ from r²SCAN in our DFT code); the meta-GGA r²SCAN; or the GGA PBEsol. With less exact exchange a trapped carrier tends to spread further. The cell has 170 sites, on r²SCAN's lattice from our DFT code, with the Γ point alone, a cutoff of 405 eV and the PAW files Ga_d_GW, N and O. The starting structure and the spin came from an earlier search over sites, shapes and spins, in r²SCAN and HSE06 in our DFT code. HSE06 relaxed it at that spin, aiming at forces under 0.05 eV/Å. Each method was then made self-consistent at that one structure and spin, from HSE06's orbitals. The contact term includes VASP's perturbative term for the core's polarisation at N and O, which VASP finds with a GGA's potential in every method. It leaves out the frozen core's polarisation at Ga. The calculation is scalar-relativistic, with no spin–orbit coupling, and so has no g shift and no orbital term. It has no vibrations either. Nuclear spins, moments and abundances are from EasySpin's table, after Stone (IAEA INDC(NDS)-0658 and 0650).", "lab_check": "For nuclei other than transition-metal guests' own, the method passed its check against 73 measured couplings of 45 centres: HSE06's median error in a coupling's size was 7%, with 65 within 30%. DD-PBE0's was 7%, r²SCAN's 10% and PBEsol's 19%. HSE06's median error in 16 measured quadrupole couplings' sizes was 8%, and 58 of 71 centres had the point group of their source's model. Signs weren't checked, and many of the measured values were read from abstracts or from others' tables. Another 8 measured centres have no finished calculation.", "known_error": "In tests in HSE06 on a few centres, the largest coupling of the atom with the most spin changed by up to 7% in a cell twice as large (5 centres, in SiC, AlN, Si₃N₄ and HfO₂), by up to 3% with a higher cutoff and finer grids (9 centres), and by under 1% when relaxed further (10). In the first two of those tests, weaker couplings changed by up to 11% and 6%. All of those were at the Γ point. For five more centres in smaller cells of InGaZnO₄, In₂O₃ and ZnO, three of them at a mean-value point, the higher cutoff and finer grids changed none by over 4%. In narrower gaps the spin reaches further, and the errors are larger: for Se⁺ in Si, in PBEsol, 512 sites on a mesh changed the nearest Si's coupling by about 20%, and a weaker one by over a factor of two. Each PAW file was tested on a few small radicals or free ions, against all-electron X2C in PySCF in the same functional, with the coupling's operator by our own code. Each isotope below has VASP's error in a for the worst test with s-like spin, and for the worst with pure p or d spin, whose a comes from polarisation alone, where there was such a test. Those errors are percentages of the all-electron HSE06 value, and a positive one lies on the side away from zero. With p or d spin, much of r²SCAN's and PBEsol's difference from HSE06 in a is this error in the core's treatment, so b and the atoms' spins compare the functionals more fairly. The field gradients weren't tested in that way. Quadrupole couplings of B, Zn, Ga, Ge and In may be somewhat off. Searching 61 defects again, with three times the random moves, found a lower state at 7 of their 183 stable charges (4%).", "definitions": "Couplings are for H = S·A·I, with the state's whole spin S, and include the sign of the isotope's magnetic moment. The isotropic part a is the contact term. The axial part b is half of the dipolar principal value of largest size, so an axial tensor has a + 2b along its axis and a − b across it. At g = 2, 28.0 MHz splits a line by 1 mT. Vzz is the electric field gradient's principal value of largest size, and η is |Vxx − Vyy|/|Vzz|. In the methods other than HSE06, b and Vzz are from the principal values whose axes lie nearest to HSE06's. An atom's spin is the net spin, in electrons, of all the space that is nearer to it than to any other atom, so a vacancy's is shared among its neighbours. The parts by angular momentum are those within its PAW sphere, which misses much of a diffuse orbital and can take in some of a neighbour's. Places are in Å from the defect's middle. They and the axes are in the Cartesian frame of the primitive cell below. A small v is a vacancy.", "notes": ["In the search this charge was never the lowest, at any Fermi level in the gap, so it would be seen only out of equilibrium, as after light or irradiation."], "structure_in_HSE06": {"in_words": "One N lies 0.73 Å from a 3-fold site of O, with 1 N at 1.37 Å and 3 Ga at 1.97 to 2.30 Å. One N lies 0.73 Å from a 3-fold site of O, with 1 N at 1.37 Å and 3 Ga at 1.97 to 2.30 Å. Those two atoms are 1.37 Å apart.", "atoms_as_element_x_y_z_spin": ["N 0.08 0.00 -0.68 0.38", "N -0.08 0.00 0.68 0.38", "Ga -0.71 1.56 -1.58 0.01", "Ga 0.71 -1.56 1.58 0.01", "Ga -0.71 -1.57 -1.59 0.01", "Ga 0.71 1.57 1.59 0.01", "Ga 2.36 0.00 -1.00 0.03", "Ga -2.36 0.00 1.00 0.03", "O 2.12 1.55 0.36 0.02", "O -2.12 -1.55 -0.36 0.02", "O 2.12 -1.55 0.36 0.02", "O -2.12 1.55 -0.36 0.02"]}, "spin_on_all_atoms_by_element": {"HSE06": {"Ga": 0.09, "N": 0.77, "O": 0.14}, "DD-PBE0": {"Ga": 0.09, "N": 0.77, "O": 0.14}, "r²SCAN": {"Ga": 0.09, "N": 0.74, "O": 0.17}, "PBEsol": {"Ga": 0.1, "N": 0.69, "O": 0.21}}, "isotopes": {"¹⁴N": {"I": "1", "γ/2π_MHz/T": 3.078, "Q_barn": 0.02044, "natural_abundance_percent": 99.632, "tests_on_radicals": {"with s-like spin": {"all_electron_a_in_HSE06_MHz": 127, "VASP's_error_percent": {"HSE06": 2, "r²SCAN": 13, "PBEsol": 5}}, "with pure p spin": {"all_electron_a_in_HSE06_MHz": 26.2, "VASP's_error_percent": {"HSE06": 6, "r²SCAN": 67, "PBEsol": 22}}, "VASP's_error_in_b_in_HSE06_percent": 3}}, "⁶⁹Ga": {"I": "3/2", "γ/2π_MHz/T": 10.248, "Q_barn": 0.171, "natural_abundance_percent": 60.108, "tests_on_radicals": {"with s-like spin": {"all_electron_a_in_HSE06_MHz": 1783, "VASP's_error_percent": {"HSE06": -1, "r²SCAN": -3, "PBEsol": 0}}, "with pure p spin": {"all_electron_a_in_HSE06_MHz": -310, "VASP's_error_percent": {"HSE06": 22, "r²SCAN": 31, "PBEsol": 5}}, "VASP's_error_in_b_in_HSE06_percent": -2}}, "¹⁷O": {"I": "5/2", "γ/2π_MHz/T": -5.774, "Q_barn": -0.0256, "natural_abundance_percent": 0.038, "tests_on_radicals": {"with s-like spin": {"all_electron_a_in_HSE06_MHz": -275, "VASP's_error_percent": {"HSE06": 3, "r²SCAN": 15, "PBEsol": 6}}, "with pure p spin": {"all_electron_a_in_HSE06_MHz": -58.8, "VASP's_error_percent": {"HSE06": 5, "r²SCAN": 69, "PBEsol": 19}}, "VASP's_error_in_b_in_HSE06_percent": 2}}}, "about_the_shells": "No symmetry was imposed on the runs. The approximate point group has those of the crystal's operations that keep the nearby atoms within 0.07 Å (0.2 Å in a flexible network, if its bonds match), and the main spins and their couplings within 15%, in HSE06 or on a mesh if one was run. Spins and tensors are averaged over it, since the supercell and its k-point often have less symmetry than the defect. Where they split like nuclei by more than that, the group found is too low. A shell is the nuclei of one element that lie about as far from the defect's middle and whose principal values match within about 5% of the largest, by symmetry or by chance. Its values are their mean, and its place, neighbours and axis are those of one of them. Only the defect's own atoms, those with the most spin and the most strongly coupled are given, and none that lies nearly as close to the defect's image in the next cell. The values are for one frozen structure, whose spin can be gathered on fewer atoms than ESR finds. A real centre that hops or tunnels between like distortions shows their average, and one on another of the host's sites may differ.", "approximate_point_group": "C2h", "shells": [{"nucleus": "¹⁴N", "count": 2, "role": "the defect's own and the one with the most spin in HSE06", "place_Å": "0.08 0.00 -0.68", "neighbours": "1 N at 1.37 Å and 3 Ga at 1.97 to 2.30 Å", "spin_on_each_atom": {"HSE06": 0.384, "DD-PBE0": 0.386, "r²SCAN": 0.371, "PBEsol": 0.344}, "spin_in_its_sphere_in_HSE06": {"s": 0.01, "p": 0.253}, "isotropic_a_MHz": {"HSE06": 16.2, "DD-PBE0": 16.3, "r²SCAN": 26.2, "PBEsol": 11.6}, "core's_part_of_a_in_HSE06_MHz": -19.7, "axial_b_MHz": {"HSE06": 20.2, "DD-PBE0": 20.3, "r²SCAN": 19.7, "PBEsol": 17.6}, "principal_values_in_HSE06_MHz": [56.5, -4.48, -3.48], "axis_of_b_in_HSE06": "1.00 0.00 -0.04", "quadrupole_coupling_eQVzz/h_MHz": {"HSE06": -3.8, "DD-PBE0": -3.82, "r²SCAN": -3.72, "PBEsol": -3.41}, "η_in_HSE06": 0.69}, {"nucleus": "⁶⁹Ga", "count": 2, "place_Å": "2.36 0.00 -1.00", "from_the_nearest_atom_with_the_most_spin_Å": 2.3, "neighbours": "5 O at 1.90 to 2.08 Å and 1 N at 2.30 Å", "spin_on_each_atom": {"HSE06": 0.028, "DD-PBE0": 0.028, "r²SCAN": 0.028, "PBEsol": 0.03}, "spin_in_its_sphere_in_HSE06": {"s": 0.004, "p": 0.011, "d": 0.01}, "isotropic_a_MHz": {"HSE06": 67.2, "DD-PBE0": 66.2, "r²SCAN": 72.6, "PBEsol": 105}, "axial_b_MHz": {"HSE06": 11.0, "DD-PBE0": 11.1, "r²SCAN": 11.0, "PBEsol": 11.0}, "principal_values_in_HSE06_MHz": [89.3, 56.9, 55.4], "axis_of_b_in_HSE06": "0.99 0.00 -0.13", "quadrupole_coupling_eQVzz/h_MHz": {"HSE06": 19.3, "DD-PBE0": 19.5, "r²SCAN": 18.2, "PBEsol": 17.1}, "η_in_HSE06": 0.59}, {"nucleus": "⁶⁹Ga", "count": 4, "place_Å": "-0.71 -1.57 -1.59", "from_the_nearest_atom_with_the_most_spin_Å": 1.97, "neighbours": "3 O at 1.82 to 1.87 Å and 1 N at 1.97 Å", "spin_on_each_atom": {"HSE06": 0.009, "DD-PBE0": 0.009, "r²SCAN": 0.008, "PBEsol": 0.011}, "spin_in_its_sphere_in_HSE06": {"p": 0.004, "d": 0.006}, "isotropic_a_MHz": {"HSE06": -9.1, "DD-PBE0": -9.48, "r²SCAN": -15.7, "PBEsol": -2.08}, "axial_b_MHz": {"HSE06": 5.97, "DD-PBE0": 5.98, "r²SCAN": 5.7, "PBEsol": 5.85}, "principal_values_in_HSE06_MHz": [-15.8, -14.4, 2.84], "axis_of_b_in_HSE06": "0.07 0.95 0.31", "quadrupole_coupling_eQVzz/h_MHz": {"HSE06": 26.2, "DD-PBE0": 26.3, "r²SCAN": 25.1, "PBEsol": 25.0}, "η_in_HSE06": 0.72}, {"nucleus": "¹⁷O", "count": 4, "place_Å": "2.45 -1.49 -2.19", "from_the_nearest_atom_with_the_most_spin_Å": 3.18, "neighbours": "3 Ga at 1.84 to 1.95 Å", "spin_on_each_atom": {"HSE06": 0.014, "DD-PBE0": 0.014, "r²SCAN": 0.017, "PBEsol": 0.02}, "spin_in_its_sphere_in_HSE06": {"p": 0.013}, "isotropic_a_MHz": {"HSE06": -1.56, "DD-PBE0": -1.58, "r²SCAN": -2.58, "PBEsol": -1.44}, "core's_part_of_a_in_HSE06_MHz": 2.08, "axial_b_MHz": {"HSE06": -2.67, "DD-PBE0": -2.63, "r²SCAN": -3.1, "PBEsol": -3.4}, "principal_values_in_HSE06_MHz": [-6.89, 1.19, 1.03], "axis_of_b_in_HSE06": "0.71 -0.66 -0.26", "quadrupole_coupling_eQVzz/h_MHz": {"HSE06": 5.34, "DD-PBE0": 5.33, "r²SCAN": 5.14, "PBEsol": 5.24}, "η_in_HSE06": 0.35}, {"nucleus": "¹⁷O", "count": 4, "place_Å": "-2.12 -1.55 -0.36", "from_the_nearest_atom_with_the_most_spin_Å": 2.7, "neighbours": "4 Ga at 1.87 to 2.08 Å", "spin_on_each_atom": {"HSE06": 0.019, "DD-PBE0": 0.018, "r²SCAN": 0.021, "PBEsol": 0.024}, "spin_in_its_sphere_in_HSE06": {"p": 0.016}, "isotropic_a_MHz": {"HSE06": 2.03, "DD-PBE0": 2.1, "r²SCAN": 0.26, "PBEsol": 1.28}, "core's_part_of_a_in_HSE06_MHz": 2.74, "axial_b_MHz": {"HSE06": -3.79, "DD-PBE0": -3.76, "r²SCAN": -4.12, "PBEsol": -4.31}, "principal_values_in_HSE06_MHz": [6.16, -5.55, 5.48], "axis_of_b_in_HSE06": "-0.30 0.18 0.94", "quadrupole_coupling_eQVzz/h_MHz": {"HSE06": -2.35, "DD-PBE0": -2.35, "r²SCAN": -2.3, "PBEsol": -2.3}, "η_in_HSE06": 0.37}, {"nucleus": "⁶⁹Ga", "count": 4, "place_Å": "-2.21 -3.05 1.04", "from_the_nearest_atom_with_the_most_spin_Å": 3.74, "neighbours": "6 O at 1.93 to 2.08 Å", "spin_on_each_atom": {"HSE06": 0.0, "DD-PBE0": 0.0, "r²SCAN": 0.0, "PBEsol": 0.0}, "isotropic_a_MHz": {"HSE06": -4.37, "DD-PBE0": -4.27, "r²SCAN": -5.18, "PBEsol": -4.6}, "axial_b_MHz": {"HSE06": 0.38, "DD-PBE0": 0.38, "r²SCAN": 0.41, "PBEsol": 0.45}, "principal_values_in_HSE06_MHz": [-4.8, -4.69, -3.61], "axis_of_b_in_HSE06": "0.29 0.82 -0.49", "quadrupole_coupling_eQVzz/h_MHz": {"HSE06": 12.1, "DD-PBE0": 12.2, "r²SCAN": 11.7, "PBEsol": 11.7}, "η_in_HSE06": 0.3}, {"nucleus": "⁶⁹Ga", "count": 4, "place_Å": "-3.97 -1.54 -1.08", "from_the_nearest_atom_with_the_most_spin_Å": 4.35, "neighbours": "6 O at 1.91 to 2.12 Å", "spin_on_each_atom": {"HSE06": 0.0, "DD-PBE0": 0.0, "r²SCAN": 0.0, "PBEsol": 0.0}, "isotropic_a_MHz": {"HSE06": -3.13, "DD-PBE0": -3.12, "r²SCAN": -3.72, "PBEsol": -3.46}, "axial_b_MHz": {"HSE06": 0.17, "DD-PBE0": 0.17, "r²SCAN": 0.16, "PBEsol": 0.17}, "principal_values_in_HSE06_MHz": [-3.42, -3.18, -2.8], "axis_of_b_in_HSE06": "0.85 0.52 0.10", "quadrupole_coupling_eQVzz/h_MHz": {"HSE06": 14.5, "DD-PBE0": 14.6, "r²SCAN": 14.1, "PBEsol": 13.9}, "η_in_HSE06": 0.48}, {"nucleus": "⁶⁹Ga", "count": 4, "place_Å": "2.08 -1.52 -3.99", "from_the_nearest_atom_with_the_most_spin_Å": 4.16, "neighbours": "4 O at 1.83 to 1.86 Å", "spin_on_each_atom": {"HSE06": 0.0, "DD-PBE0": 0.0, "r²SCAN": 0.0, "PBEsol": 0.0}, "isotropic_a_MHz": {"HSE06": -2.62, "DD-PBE0": -2.59, "r²SCAN": -3.25, "PBEsol": -2.97}, "axial_b_MHz": {"HSE06": 0.19, "DD-PBE0": 0.19, "r²SCAN": 0.2, "PBEsol": 0.21}, "principal_values_in_HSE06_MHz": [-2.86, -2.75, -2.24], "axis_of_b_in_HSE06": "-0.58 0.46 0.67", "quadrupole_coupling_eQVzz/h_MHz": {"HSE06": 16.5, "DD-PBE0": 16.6, "r²SCAN": 16.2, "PBEsol": 16.3}, "η_in_HSE06": 0.5}], "agreement_between_methods": {"about": "Each is against HSE06. The overlap is 1 − Σ|s − s′|/Σ(|s| + |s′|) over all atoms, and is 1 where their spins are the same. The counts and the mean are over the shells above that have a principal value of 5 MHz or more in HSE06, and the mean is of the changes' sizes, in the principal value whose axis lies nearest to that of HSE06's largest. DD-PBE0 has nearly HSE06's share of exact exchange in this host, so their agreement is little test.", "DD-PBE0": {"overlap_of_the_atoms'_spins": 1.0, "shells_with_the_same_sign_of_a": "5 of 5", "same_strongest_shell": true, "mean_change_in_the_largest_principal_value_percent": 1}, "r²SCAN": {"overlap_of_the_atoms'_spins": 0.97, "shells_with_the_same_sign_of_a": "5 of 5", "same_strongest_shell": true, "mean_change_in_the_largest_principal_value_percent": 23}, "PBEsol": {"overlap_of_the_atoms'_spins": 0.92, "shells_with_the_same_sign_of_a": "5 of 5", "same_strongest_shell": true, "mean_change_in_the_largest_principal_value_percent": 25}}, "host_crystal": {"space_group": "C2/m", "primitive_cell_Å": ["0.0000 3.0398 0.0000", "-1.3888 0.0000 5.6410", "6.1283 -1.5199 0.0022"], "supercell_matrix": [[-2, -2, -1], [-4, 1, 0], [1, -1, -2]], "nearest_image_Å": 12.6}, "run_times": ["a rough start in PBEsol or PBEsol+U, an HSE06 relaxation, and the couplings in HSE06 and then in the three other methods, in VASP (170 atoms): 10,076 s on 32 vCPUs (AMD EPYC)."]}